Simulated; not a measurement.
{"formula": "Ca3PtZn8", "space_group": "R-3m", "property": "electric field gradients and quadrupole couplings", "method": {"name": "r²SCAN", "program": "dft", "known_error": "These runs use's own PAW data, which differ from the ground state's."}, "notes": ["The gradients are for atoms at rest. Vzz is the tensor's principal value of largest size. A coupling is the size of eQVzz/h, for the isotope's tabulated quadrupole moment Q (Stone, IAEA, INDC(NDS)-0833, 2021). A site's number counts its element's sites in the structure's order.", "Spin–orbit coupling is left out, which can move the gradients at and beside Pt. In our tests it moved some heavy elements' by next to nothing, and Bi's in Bi₂Se₃ by over half.", "We haven't compared a gradient at Pt with measurement, so the known error doesn't cover it."], "caution": "Some of these results are doubtful; see the notes after them.", "values": {"sites": {"Ca1": {"Vzz_1e21_V_per_m2": 0.92, "asymmetry": 0.0, "isotope": "43Ca", "quadrupole_coupling_size_MHz": 0.905, "highest_NQR_line_MHz": 0.194}, "Ca2": {"Vzz_1e21_V_per_m2": 1.1, "asymmetry": 0.0, "isotope": "43Ca", "quadrupole_coupling_size_MHz": 1.08, "highest_NQR_line_MHz": 0.232}, "Pt": {"Vzz_1e21_V_per_m2": -9.66, "asymmetry": 0.0, "Vzz_axis": "along c"}, "Zn1": {"Vzz_1e21_V_per_m2": -3.24, "asymmetry": 0.0, "isotope": "67Zn", "quadrupole_coupling_size_MHz": 9.55, "highest_NQR_line_MHz": 2.86}, "Zn2": {"Vzz_1e21_V_per_m2": -3.42, "asymmetry": 0.3, "isotope": "67Zn", "quadrupole_coupling_size_MHz": 10.1, "highest_NQR_line_MHz": 2.97}}}, "structure": {"cell": {"a": 5.387, "c": 25.79}, "sites": [["Ca", "3a", 0, 0, 0], ["Ca", "6c", 0, 0, 0.1446], ["Pt", "3b", 0, 0, 0.5], ["Zn", "6c", 0, 0, 0.3325], ["Zn", "18h", 0.1656, 0.8344, 0.4152]], "relaxed_in": "r²SCAN", "starting_structure": "a guess, made by putting other elements into another crystal's structure, and relaxing or resizing it with learned potentials"}, "ground_state": {"method": "r²SCAN", "program": "dft", "energy_above_hull_meV_per_atom": 1, "magnetic_order": "none"}, "notes_on_the_results": {"notes": ["By Löwdin's projections in the DFT code, Pt's d orbitals hold 9.23 electrons, and dxy + dx²−y² − (dxz + dyz)/2 − dz² is +0.03, with z along the axis of Vzz. These counts move charge from anions to cations, so they compare only between sites with like neighbours, and to about 0.03 electron. A positive imbalance makes Vzz more positive, but uneven p orbitals, which aren't counted, often outweigh it.", "The gradient at Pt is what is left of large parts that cancel.", "At Ca1, Ca2, Zn1 and Zn2, a coarser mesh of k-points may change the gradient by up to a quarter, or by 0.04 × 10²¹ V/m² where it is small."]}, "run_times": {"this_property": ["r²SCAN single point with electric field gradients (12 atoms, 864 k-points): 54 s on 4 vCPUs (Intel Xeon).", "r²SCAN single point with electric field gradients on a coarser k-mesh as a check (12 atoms, 500 k-points): 22 s on 4 vCPUs (Intel Xeon).", "r²SCAN single point (12 atoms, 500 k-points): 30 s on 4 vCPUs (AMD EPYC).", "Together these used 7.1 vCPU-minutes."]}}